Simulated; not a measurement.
{"formula": "La3PtCu", "space_group": "P-1", "property": "magnetic ground state among collinear orders", "method": {"name": "r²SCAN", "program": "dft", "known_error": "On metals with no moment on V to Ni or in an f shell in our tests, it told rightly whether a magnet has a net moment or is an antiferromagnet in 4 of 7, gave moments to 7 of 18 that have no magnetic order, and made weak magnets' moments several times too large. Its competing phases and elements may have used any of our builds. Put on one zero, their energies agreed within 0.13 meV per atom in nine of ten, but about one magnetic run in fifty ended in another state."}, "notes": ["The values with spin–orbit coupling rest on a further run, with no atom moved and the spins started along c. All the others leave it out.", "The polarisation is averaged over about 0.1 eV."], "caution": "Some of these results are doubtful; see the notes after them.", "values": {"magnetic_order": "ferromagnetic", "kind_of_order_is_decided_in_this_method": false, "net_moment_μB_per_formula_unit": 0.26, "magnetisation_T": 0.021, "spin_polarisation_at_fermi_level_percent": 19, "with_spin_orbit": {"net_spin_moment_μB_per_formula_unit": 0.25}, "without_it_on_the_same_k_points": {"net_spin_moment_μB_per_formula_unit": 0.27}, "list_of_orders": [{"order": "parallel spins", "energy_meV_per_magnetic_atom": 0}, {"order": "no moments", "energy_meV_per_magnetic_atom": 2.5}]}, "structure": {"cell": {"a": 6.244, "b": 7.042, "c": 7.513, "alpha": 79.68, "beta": 88.24, "gamma": 63.67}, "sites": [["La", "2i", 0.0578, 0.1876, 0.1521], ["La", "2i", 0.2514, 0.1752, 0.6503], ["La", "2i", 0.4264, 0.5022, 0.253], ["Pt", "2i", 0.2472, 0.8375, 0.4707], ["Cu", "2i", 0.4635, 0.8406, 0.9849]], "relaxed_in": "r²SCAN", "starting_structure": "a calculated one from the Alexandria database"}, "ground_state": {"method": "r²SCAN", "program": "dft", "energy_above_hull_meV_per_atom": 81}, "notes_on_the_results": {"notes": ["By their coarse meshes of k-points, the list's energies can be several meV off.", "The magnetic order is undecided, since the lowest states are too close to rank with confidence. The values are for one of them. The moment lies between the atoms. DFT often gives a metal weak moments that the real one lacks, so this one's may not be real.", "No state is clearly lower than this one, of those found from eight collinear starts. The list's distances and energies, per La, are from rougher runs with fewer k-points, on the structure relaxed from parallel spins. With the full k-points, and relaxed only where that promised a gain, the best other state lies 1.8 meV per La higher. Most of the moment lies outside the spheres of the atoms that count as magnetic, so these energies aren't couplings between those atoms' spins. One rougher run, whose opposed spins are slight within the atomic spheres, ended 1.6 meV per La above parallel spins, and isn't counted among the other states."]}}